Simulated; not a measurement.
{"series": "Core levels after adsorption of the methylaluminium chlorides on β-Si₃N₄(0001) with 6.0 F and 6.0 NH per nm²", "what_changes": "the number of Cl", "about": "These values are gathered from the members' own records, and the series may have further members that aren't given here. A pair of members is compared in the methods that have both. The methods disagree on it if two put it in opposite orders, each by more than any stated margin, and it's otherwise too close to tell if one is within that margin. Signs are counted likewise. A percentage is null where the mean size is within the margin. Agreement between methods doesn't show that they're right.", "quantities": [{"quantity": "Al 2p3/2 binding energy from the clean face's vacuum level, in eV", "methods_and_checks": ["Plane-wave PAW DFT in VASP 6.6.1, as the difference of total energies with and without a core hole, corrected on a surface for the hole's periodic images. Each functional takes the same structure, which r²SCAN+rVV10 in our DFT code relaxed, mostly from a learned potential's proposal. Each element's binding energies are tied to one measured line, so the functionals' agreement on their size shows little, and it's their changes between members that test them. The runs have a frozen core, and on our test molecules r²SCAN's 2p shifts of Al, Si, P and S were on average 6 to 7% larger than all-electron PySCF's, by up to 0.6 eV, and some metals' were off by as large a share or more. A small shift whose initial- and final-state parts nearly cancel can be off by a larger one. A member with unlike atoms of an element gives the sort that its note names. Unless the quantity names an element, that atom can be of another element from one member to the next, as the one that binds comes first. Outside metals each face has its own zero, its vacuum level, so a change of binding energy between faces includes that of their potentials, and spectra wouldn't show it as it stands. Members can differ in their site and coverage, and their own records have the known errors."], "members": [{"member": "AlMe3", "note": "2p3/2 of Al in AlMe3, bonded to 3 C, and to F of the surface; its sort is unchecked against measurements", "r²SCAN": 77.92, "HSE06": 77.86, "PBEsol": 77.83}, {"member": "AlMe2Cl", "note": "2p3/2 of Al in AlMe2Cl, bonded to 2 C and Cl, and to F of the surface; its sort is unchecked against measurements", "r²SCAN": 79.08, "HSE06": 79.04, "PBEsol": 78.94}, {"member": "AlCl3", "note": "2p3/2 of Al in AlCl3, bonded to 3 Cl, and to F of the surface; its sort is unchecked against measurements", "r²SCAN": 81.0, "HSE06": 80.96, "PBEsol": 80.71}], "agreement": {"margin": 0.1, "all methods": {"on_each_member's_sign": {"agree": 3, "disagree": 0}, "on_each_pair's_order": {"agree": 3, "disagree": 0}}, "HSE06 against r²SCAN": {"on_each_member's_sign": {"agree": 3, "disagree": 0}, "on_each_pair's_order": {"agree": 3, "disagree": 0}, "mean_difference": -0.0467, "mean_absolute_difference_as_percent_of_the_mean_size": 0.1, "mean_absolute_difference_in_changes_between_members_as_percent_of_their_mean_size": 0.6}, "PBEsol against r²SCAN": {"on_each_member's_sign": {"agree": 3, "disagree": 0}, "on_each_pair's_order": {"agree": 3, "disagree": 0}, "mean_difference": -0.173, "mean_absolute_difference_as_percent_of_the_mean_size": 0.2, "mean_absolute_difference_in_changes_between_members_as_percent_of_their_mean_size": 6.5}}}, {"quantity": "shift of the named atom's line from the free molecule's, in eV", "methods_and_checks": ["Plane-wave PAW DFT in VASP 6.6.1, as the difference of total energies with and without a core hole, corrected on a surface for the hole's periodic images. Each functional takes the same structure, which r²SCAN+rVV10 in our DFT code relaxed, mostly from a learned potential's proposal. Each element's binding energies are tied to one measured line, so the functionals' agreement on their size shows little, and it's their changes between members that test them. The runs have a frozen core, and on our test molecules r²SCAN's 2p shifts of Al, Si, P and S were on average 6 to 7% larger than all-electron PySCF's, by up to 0.6 eV, and some metals' were off by as large a share or more. A small shift whose initial- and final-state parts nearly cancel can be off by a larger one. A member with unlike atoms of an element gives the sort that its note names. Unless the quantity names an element, that atom can be of another element from one member to the next, as the one that binds comes first. Outside metals each face has its own zero, its vacuum level, so a change of binding energy between faces includes that of their potentials, and spectra wouldn't show it as it stands. Members can differ in their site and coverage, and their own records have the known errors."], "members": [{"member": "AlMe3", "note": "2p3/2 of Al in AlMe3, bonded to 3 C, and to F of the surface; counted from free AlMe3's Al bonded to 3 C; its sort is unchecked against measurements", "r²SCAN": -1.42, "HSE06": -1.44, "PBEsol": -1.48}, {"member": "AlMe2Cl", "note": "2p3/2 of Al in AlMe2Cl, bonded to 2 C and Cl, and to F of the surface; counted from free AlMe2Cl's Al bonded to 2 C and Cl; its sort is unchecked against measurements", "r²SCAN": -1.38, "HSE06": -1.4, "PBEsol": -1.43}, {"member": "AlCl3", "note": "2p3/2 of Al in AlCl3, bonded to 3 Cl, and to F of the surface; counted from free AlCl3's Al bonded to 3 Cl; its sort is unchecked against measurements", "r²SCAN": -1.64, "HSE06": -1.68, "PBEsol": -1.7}], "agreement": {"margin": 0.1, "all methods": {"on_each_member's_sign": {"agree": 3, "disagree": 0}, "on_each_pair's_order": {"agree": 2, "disagree": 0, "too_close_to_tell": 1}}, "HSE06 against r²SCAN": {"on_each_member's_sign": {"agree": 3, "disagree": 0}, "on_each_pair's_order": {"agree": 2, "disagree": 0, "too_close_to_tell": 1}, "mean_difference": -0.0267, "mean_absolute_difference_as_percent_of_the_mean_size": 1.8, "mean_absolute_difference_in_changes_between_members_as_percent_of_their_mean_size": 7.7}, "PBEsol against r²SCAN": {"on_each_member's_sign": {"agree": 3, "disagree": 0}, "on_each_pair's_order": {"agree": 2, "disagree": 0, "too_close_to_tell": 1}, "mean_difference": -0.0567, "mean_absolute_difference_as_percent_of_the_mean_size": 3.8, "mean_absolute_difference_in_changes_between_members_as_percent_of_their_mean_size": 3.8}}}, {"quantity": "C 1s binding energy from the clean face's vacuum level, in eV", "methods_and_checks": ["Plane-wave PAW DFT in VASP 6.6.1, as the difference of total energies with and without a core hole, corrected on a surface for the hole's periodic images. Each functional takes the same structure, which r²SCAN+rVV10 in our DFT code relaxed, mostly from a learned potential's proposal. Each element's binding energies are tied to one measured line, so the functionals' agreement on their size shows little, and it's their changes between members that test them. The runs have a frozen core, and on our test molecules r²SCAN's 2p shifts of Al, Si, P and S were on average 6 to 7% larger than all-electron PySCF's, by up to 0.6 eV, and some metals' were off by as large a share or more. A small shift whose initial- and final-state parts nearly cancel can be off by a larger one. A member with unlike atoms of an element gives the sort that its note names. Unless the quantity names an element, that atom can be of another element from one member to the next, as the one that binds comes first. Outside metals each face has its own zero, its vacuum level, so a change of binding energy between faces includes that of their potentials, and spectra wouldn't show it as it stands. Members can differ in their site and coverage, and their own records have the known errors."], "members": [{"member": "AlMe3", "note": "1s of C in AlMe3, bonded to 3 H and Al; its sort is unchecked against measurements", "r²SCAN": 288.15, "HSE06": 288.17, "PBEsol": 288.22}, {"member": "AlMe2Cl", "note": "1s of C in AlMe2Cl, bonded to 3 H and Al; its sort is unchecked against measurements", "r²SCAN": 288.48, "HSE06": 288.52, "PBEsol": 288.56}], "agreement": {"margin": 0.1, "all methods": {"on_each_member's_sign": {"agree": 2, "disagree": 0}, "on_each_pair's_order": {"agree": 1, "disagree": 0}}, "HSE06 against r²SCAN": {"on_each_member's_sign": {"agree": 2, "disagree": 0}, "on_each_pair's_order": {"agree": 1, "disagree": 0}, "mean_difference": 0.03, "mean_absolute_difference_as_percent_of_the_mean_size": 0.0, "mean_absolute_difference_in_changes_between_members_as_percent_of_their_mean_size": 6.1}, "PBEsol against r²SCAN": {"on_each_member's_sign": {"agree": 2, "disagree": 0}, "on_each_pair's_order": {"agree": 1, "disagree": 0}, "mean_difference": 0.075, "mean_absolute_difference_as_percent_of_the_mean_size": 0.0, "mean_absolute_difference_in_changes_between_members_as_percent_of_their_mean_size": 3.0}}}, {"quantity": "Cl 2p3/2 binding energy from the clean face's vacuum level, in eV", "methods_and_checks": ["Plane-wave PAW DFT in VASP 6.6.1, as the difference of total energies with and without a core hole, corrected on a surface for the hole's periodic images. Each functional takes the same structure, which r²SCAN+rVV10 in our DFT code relaxed, mostly from a learned potential's proposal. Each element's binding energies are tied to one measured line, so the functionals' agreement on their size shows little, and it's their changes between members that test them. The runs have a frozen core, and on our test molecules r²SCAN's 2p shifts of Al, Si, P and S were on average 6 to 7% larger than all-electron PySCF's, by up to 0.6 eV, and some metals' were off by as large a share or more. A small shift whose initial- and final-state parts nearly cancel can be off by a larger one. A member with unlike atoms of an element gives the sort that its note names. Unless the quantity names an element, that atom can be of another element from one member to the next, as the one that binds comes first. Outside metals each face has its own zero, its vacuum level, so a change of binding energy between faces includes that of their potentials, and spectra wouldn't show it as it stands. Members can differ in their site and coverage, and their own records have the known errors."], "members": [{"member": "AlMe2Cl", "note": "2p3/2 of Cl in AlMe2Cl, bonded to Al; its sort is unchecked against measurements", "r²SCAN": 204.03, "HSE06": 204.0, "PBEsol": 204.05}, {"member": "AlCl3", "note": "2p3/2 of Cl in AlCl3, bonded to Al; its sort is unchecked against measurements", "r²SCAN": 204.62, "HSE06": 204.61, "PBEsol": 204.62}], "agreement": {"margin": 0.1, "all methods": {"on_each_member's_sign": {"agree": 2, "disagree": 0}, "on_each_pair's_order": {"agree": 1, "disagree": 0}}, "HSE06 against r²SCAN": {"on_each_member's_sign": {"agree": 2, "disagree": 0}, "on_each_pair's_order": {"agree": 1, "disagree": 0}, "mean_difference": -0.02, "mean_absolute_difference_as_percent_of_the_mean_size": 0.0, "mean_absolute_difference_in_changes_between_members_as_percent_of_their_mean_size": 3.4}, "PBEsol against r²SCAN": {"on_each_member's_sign": {"agree": 2, "disagree": 0}, "on_each_pair's_order": {"agree": 1, "disagree": 0}, "mean_difference": 0.01, "mean_absolute_difference_as_percent_of_the_mean_size": 0.0, "mean_absolute_difference_in_changes_between_members_as_percent_of_their_mean_size": 3.4}}}]}